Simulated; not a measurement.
{"formula": "AgMg2GaTe4", "space_group": "I-42m", "property": "point defect", "of": {"defect": "Zn on Ga's site"}, "method": {"name": "HSE06 supercell at one k-point, with the atoms held where r²SCAN+rVV10 left them after a search in PBEsol, and corrected for its size", "program": "VASP 6.6.1, with our DFT code for the band gap and the permittivities, and pydefect 0.10.1 for the correction", "known_error": "Only two deep acceptors' levels were checked, which were 0.06 and 0.13 eV deeper than measured."}, "notes": ["Charges from +1 to −1 were calculated, in a supercell of 48 atoms whose images lie 11.9 Å apart. There, at one mean-value k-point, away from Γ, VASP relaxed eight defect structures with PBEsol, and then, with r²SCAN+rVV10, the best at each charge that the defect held. A relaxation stops, often at its first step in the second functional, once it is predicted to gain under 4 meV more in the first or 8 meV in the second, and that gain is counted. One that runs out of steps may have up to 50 meV left. The size correction (after Kumagai and Oba) uses a static permittivity of 8.9.", "Only the nearest neighbours are listed, so longer bonds may be left out.", "The remaining notes are on the crystal's structure and ground state.", "r²SCAN+rVV10 puts Cu's and Ag's filled d levels too high, so such a compound's gap is typically 0.6 to 1.1 eV too narrow, and can close.", "With spin–orbit coupling a gap in r²SCAN+rVV10 is usually too narrow, so it needn't be nearer the real one than the gap without."], "caution": "Some of these results are doubtful; see the notes after them.", "structure": {"cell": {"a": 6.403, "c": 12.398}, "sites": [["Ag", "2a", 0, 0, 0], ["Mg", "4d", 0, 0.5, 0.25], ["Ga", "2b", 0, 0, 0.5], ["Te", "8i", 0.2383, 0.2383, 0.3792]], "relaxed_in": "r²SCAN+rVV10", "starting_structure": "a calculated one from the Alexandria database"}, "values": {"host_band_gap_eV": 2.18, "stable_charges": [0, -1], "transition_levels": [{"charges": "0/-1", "above_valence_band_eV": null, "below_conduction_band_eV": null}]}, "ground_state": {"method": "r²SCAN+rVV10", "program": "our DFT code", "energy_above_hull_meV_per_atom": 15, "magnetic_order": "none"}, "notes_on_the_results": {"notes": ["VASP then ran HSE06 on two of the defect's structures and on the perfect cell, with the atoms held. Those are the states that were stable in r²SCAN or might become so, and the hybrid hasn't tested any other charge. The valence-band top is the perfect cell's highest level, moved by r²SCAN's step from its k-point to the true top, and the gap of 2.2 eV is HSE06's by our DFT code. These values leave out spin–orbit coupling, which narrows the ground state's gap by 0.20 eV.", "A carrier is widely spread in the hybrid. In so small a cell its exchange with itself and the size correction then make its level too deep, so that isn't settled. In our tests such acceptors came out 0.15 to 0.35 eV deeper than measured.", "As the Fermi level rises through the gap, the defect's charge goes from 0 to −1. (0/−1) isn't settled, and came out 0.24 eV above the valence-band top and 1.93 eV below the conduction-band bottom. No positive state was found to be stable in the gap.", "Counting from the valence-band top, the study from r²SCAN+rVV10's energies, in the same gap, has (0/−1) at 0.14 eV.", "At a charge of −1, it has 4 Te at 2.62 Å, where Ga had 4 Te at 2.63 Å. At a charge of 0, with one unpaired electron and 33% of the atoms' spin on two Te, it has 4 Te at 2.59 to 2.65 Å, where Ga had 4 Te at 2.63 Å.", "At a charge of 0 a carrier has a wide orbital, which in so small a cell gains up to 0.09 eV too much by exchange with itself, so it may be bound that much less."]}, "run_times": {"this_property": ["Our DFT code, r²SCAN single point, 2 runs (8 atoms): 10 s (36 k-points) and 12 s (147 k-points) on 4 vCPUs (AMD EPYC).", "Our DFT code, r²SCAN single point with band energies, 3 runs (8 atoms): from 8 s (36 k-points, bands at 3 k-points) to 14 s (36 k-points, bands at 39 k-points) on 4 vCPUs (AMD EPYC), summing to 35 s.", "Our DFT code, HSE06 single point with band energies (8 atoms, 75 k-points, bands at 2 k-points): 93 s on 16 vCPUs (AMD EPYC).", "Our DFT code, r²SCAN DFPT Γ-point phonons, permittivity and Born charges with their ground state (8 atoms, 75 k-points, 7×7×7 k-mesh for the density and further k-points of its own for the field's response): 78 s on 16 vCPUs (AMD EPYC).", "pydefect, finite-size charge corrections, 10 runs: 2 to 3 s each on 4 vCPUs, summing to 24 s.", "Its runs, timed or not, include those on the perfect crystal, and the semilocal search for the defect's structures."]}}